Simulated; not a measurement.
{"formula": "FeP4", "space_group": "P2_1/c", "property": "relaxed structure and ground state", "method": {"name": "PBE+U (U = 3.5 eV on Fe)", "program": "dft", "in_general": "The crystal is relaxed with density functional theory in a plane-wave PAW code, using PBE+U, with spin. That is PBE, a GGA functional, with Dudarev's U of 2.4 eV on V, 2.8 eV on Cr, 3.9 eV on Mn, 3.5 eV on Fe, 3.32 eV on Co, 6.2 eV on Ni, 4.38 eV on Mo and 6.2 eV on W. DFT starts from a learned potential's guess (PET-MAD or PET-OMat) where that lies near the starting structure, and from the starting structure too where the guess goes far. A few collinear magnetic orders are tried wherever a moment survives, and the relaxation keeps the starting symmetry unless such an order, or an order of the orbitals, lowers it. All this is at 0 K, for perfectly ordered crystals, without zero-point energy, spin–orbit coupling or long-range dispersion forces. Each U acts on the metal's d orbitals, made orthogonal to its neighbours' orbitals. The values are those that Wang et al. use (2021, Sci. Rep. 11, 15496), but we refitted V's, Cr's and Fe's to measured enthalpies, since theirs act on other orbitals and are too strong on these. With a U the d electrons can settle in several states. So where a magnetic ion's electrons have a choice of orbitals, or a magnet has little or no gap, the DFT code searches for the lowest state within the cell. Where its orbitals have less symmetry than the crystal, the atoms are free to follow."}, "values": {"volume_Å3_per_atom": 14.74, "density_g_per_cm3": 4.05, "band_gap_eV": 1.21, "least_direct_gap_eV": 1.32, "magnetic_order": "none"}, "structure": {"cell": {"a": 4.658, "b": 13.737, "c": 7.052, "beta": 101.53}, "sites": [["Fe", "2a", 0, 0, 0], ["Fe", "4e", 0.1412, 0.1695, 0.381], ["P", "4e", 0.0737, 0.7257, 0.8646], ["P", "4e", 0.1983, 0.5535, 0.2505], ["P", "4e", 0.2637, 0.6137, 0.6968], ["P", "4e", 0.348, 0.1071, 0.1467], ["P", "4e", 0.3697, 0.0554, 0.5715], ["P", "4e", 0.4944, 0.2185, 0.9684]], "relaxed_in": "PBE+U (U = 3.5 eV on Fe)", "starting_structure": "a calculated one from the Materials Project", "before_relaxation": {"space_group": "P2_1/c", "cell": {"a": 4.608, "b": 13.618, "c": 6.985, "beta": 101.53}, "sites": [["Fe", "2a", 0, 0, 0], ["Fe", "4e", 0.1422, 0.1695, 0.3813], ["P", "4e", 0.0733, 0.7249, 0.8643], ["P", "4e", 0.1967, 0.5535, 0.2505], ["P", "4e", 0.264, 0.613, 0.6954], ["P", "4e", 0.3458, 0.1073, 0.1465], ["P", "4e", 0.3687, 0.0559, 0.5707], ["P", "4e", 0.4926, 0.2193, 0.9687]]}}, "notes_on_the_results": {"notes": ["Relaxed FeP₄: space group P2_1/c, 30 atoms in the primitive cell, 14.74 Å³ per atom, 4.05 g/cm³", "Neighbours: Fe1 and Fe2 have 6 P at 2.20 to 2.35 Å [FeP₆ octahedron, angles 79 to 101°]. P1, P2 and P4 have 2 P at 2.17 to 2.25 Å and 2 Fe at 2.24 to 2.35 Å. P3, P5 and P6 have 3 P at 2.17 to 2.30 Å and 1 Fe at 2.20 to 2.28 Å. The shortest Fe–Fe distance is 3.52 Å.", "Formation energy: not given, since in PBE+U it is measured from an energy of Fe fitted to oxides and halides, which may not hold here. In our tests in r²SCAN+U such fitted energies put FeS₂, MoS₂, VN, WC and NiAl 0.3 to 0.6 eV per atom above their measured enthalpies.", "Energy above competing phases: not given, for the same reason.", "Magnetism: no moments survive from a start with parallel spins.", "Occupations of the d shells' natural orbitals, out of 1 for each spin, with U = 3.5 eV on Fe: Fe1, 0.92, 0.88, 0.84, 0.46 × 2 in both spins; Fe2, 0.91, 0.89, 0.85, 0.49, 0.44 in both spins.", "Band gap (PBE+U): 1.21 eV, indirect, from the zone-boundary point k = (0.5, 0, 0) to a point near k = (0.24, 0, −0.3). The least direct gap is 1.32 eV, at the zone-boundary point k = (0.5, 0, 0). Here k is in the reciprocal axes of the conventional cell."], "on_the_method": {"caveats": ["Formation energy: not given, since in PBE+U it is measured from an energy of Fe fitted to oxides and halides, which may not hold here. In our tests in r²SCAN+U such fitted energies put FeS₂, MoS₂, VN, WC and NiAl 0.3 to 0.6 eV per atom above their measured enthalpies."]}}, "run_times": {"this_calculation": ["The learned potential PET-OMat, first guess at the structure, which DFT may not use (30 atoms): 12 s on 4 vCPUs (AMD EPYC).", "PBE+U single point, 6 runs (30 atoms, 20 k-points, spin-polarised): 27 to 65 s each on 4 vCPUs (AMD EPYC), summing to 4.0 min.", "PBE+U single point (30 atoms, 108 k-points): 52 s on 16 vCPUs (Intel Xeon).", "PBE+U relaxation (30 atoms, 20 k-points, 6 steps): 24 s on 16 vCPUs (Intel Xeon).", "PBE+U search for the lowest filling of the orbitals (30 atoms, 6 k-points, spin-polarised, light settings): 3.7 min on 4 vCPUs (AMD EPYC).", "PBE+U single point with band energies, 3 runs (30 atoms, 108 k-points): from 22 s (bands at 85 k-points) to 40 s (bands at 49 k-points) on 16 vCPUs, summing to 97 s.", "Together these used 78 vCPU-minutes."]}}